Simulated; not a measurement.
{"formula": "Sr2AgPuO6", "space_group": "C2/m", "property": "magnetic ground state among collinear orders", "method": {"name": "r²SCAN", "program": "dft", "known_error": "On compounds of Ce, Yb and the actinides in our tests, it told rightly whether a magnet has a net moment or is an antiferromagnet in 29 of 41, and gave moments to 30 of 43 that have no magnetic order."}, "notes": ["The moments are spins alone, and a site's is that within a sphere whose radius is about 0.4 of its atom's shortest bond.", "A label such as O1 counts that element's sites, in the structure's order.", "The values with spin–orbit coupling rest on a further run, with no atom moved and the spins started along c. All the others leave it out. A small change in an actinide's spin doesn't show that the coupling matters little.", "A partly filled 5f shell has several states in r²SCAN, and a calculation can end in one that is up to 0.1 eV per atom above the lowest, with another gap and another ranking of the magnetic orders.", "The moments on plutonium are the spins alone, without the orbital moment, which opposes the spin and is usually as large or larger. The real moments on plutonium, and their order, may be quite different, or they may vanish.", "r²SCAN puts the filled 5f levels of plutonium too high and the empty ones too low, so the real gap may be much wider than r²SCAN's, as it was by 1.5 to 2 eV in our tests of three dioxides.", "With spin–orbit coupling a gap in r²SCAN is usually too narrow, so it needn't be nearer the real one than the gap without."], "caution": "Some of these results are doubtful; see the notes after them.", "structure": {"cell": {"a": 10.368, "b": 5.836, "c": 6.003, "beta": 124.11}, "sites": [["Ag", "2a", 0, 0, 0], ["Sr", "4i", 0.2504, 0, 0.731], ["Pu", "2d", 0, 0.5, 0.5], ["O", "4i", 0.2831, 0, 0.1731], ["O", "8j", 0.0643, 0.2609, 0.338]], "relaxed_in": "r²SCAN", "starting_structure": "a calculated one from the Alexandria database"}, "values": {"magnetic_order": "antiferromagnetic", "kind_of_order_is_decided_in_this_method": true, "net_moment_μB_per_formula_unit": 0.0, "site_moments_μB": {"Pu": [1.23, -1.23], "O1": [0.06, -0.06], "O2": [0.06, -0.06]}, "with_spin_orbit": {"sizes_of_spin_moments_μB": {"Pu": 1.12}}, "without_it_on_the_same_k_points": {"sizes_of_spin_moments_μB": {"Pu": 1.23}}, "list_of_orders": [{"order": "the ground state's order (spins opposed in all of the Pu–Pu pairs at 5.84 Å, half at 5.95 Å, all at 6.00 Å and half at 6.04 Å)", "energy_meV_per_magnetic_atom": -5.8}, {"order": "spins opposed in all of the Pu–Pu pairs at 5.84 Å, half at 5.95 Å, none at 6.00 Å and half at 6.04 Å", "energy_meV_per_magnetic_atom": -5.6}, {"order": "spins opposed in none of the Pu–Pu pairs at 5.84 Å, all at 5.95 Å, all at 6.00 Å and none at 6.04 Å", "energy_meV_per_magnetic_atom": -4.5}, {"order": "spins opposed in none of the Pu–Pu pairs at 5.84 Å, none at 5.95 Å, all at 6.00 Å and all at 6.04 Å", "energy_meV_per_magnetic_atom": -4.0}, {"order": "parallel spins", "energy_meV_per_magnetic_atom": 0}]}, "ground_state": {"method": "r²SCAN", "program": "dft", "energy_above_hull_meV_per_atom": 26}, "notes_on_the_results": {"notes": ["By their coarse meshes of k-points, the list's energies can be several meV off.", "Spins are opposed in all of the Pu–Pu pairs at 5.84 Å and in half at 5.95 Å. The spins form alternating (1 1 −1) layers, 4.2 Å apart.", "This is the lowest state found from seven collinear starts. The list's distances and energies, per Pu, are from rougher runs with fewer k-points, on the structure relaxed from parallel spins. With the full k-points, and relaxed only where that promised a gain, this state lies 5.9 meV per Pu below parallel spins. Relaxing this order promised next to no gain, so its structure is the one to which the parallel start relaxed. The list leaves out further states, from −2.2 up."]}}